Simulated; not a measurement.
{"formula": "CuScS2", "space_group": "C2/m", "property": "electric field gradients and quadrupole couplings", "method": {"name": "r²SCAN", "program": "dft", "known_error": "In our tests on 74 crystals, 83 quadrupole couplings of various elements lay typically 10% from the measured ones, and within 25% four times in five, though small ones can be far off."}, "notes": ["The gradients are for atoms at rest. Vzz is the tensor's principal value of largest size. A coupling is the size of eQVzz/h, for the isotope's tabulated quadrupole moment Q (Stone, IAEA, INDC(NDS)-0833, 2021). A site's number counts its element's sites in the structure's order.", "The remaining notes are on the crystal's structure and ground state.", "r²SCAN puts Cu's and Ag's filled d levels too high, so such a compound's gap is typically 0.6 to 1.1 eV too narrow, and can close."], "caution": "Some of these results are doubtful; see the notes after them.", "structure": {"cell": {"a": 12.903, "b": 3.701, "c": 6.491, "beta": 102.91}, "sites": [["Cu", "4i", 0.0454, 0, 0.1993], ["Sc", "4i", 0.2647, 0, 0.2538], ["S", "4i", 0.1316, 0, 0.8805], ["S", "4i", 0.3621, 0, 0.6422]], "relaxed_in": "r²SCAN", "starting_structure": "a calculated one from the Alexandria database"}, "values": {"sites": {"Cu": {"Vzz_1e21_V_per_m2": 3.48, "asymmetry": 0.06, "Vzz_axis": "at 67° to its shortest bond (to S)", "isotope": "63Cu", "quadrupole_coupling_size_MHz": 18.5, "highest_NQR_line_MHz": 9.27}, "Sc": {"Vzz_1e21_V_per_m2": -0.43, "asymmetry": 0.67, "isotope": "45Sc", "quadrupole_coupling_size_MHz": 2.29, "highest_NQR_line_MHz": 0.468}, "S1": {"Vzz_1e21_V_per_m2": -4.07, "asymmetry": 0.96, "isotope": "33S", "quadrupole_coupling_size_MHz": 6.83, "highest_NQR_line_MHz": 3.9}, "S2": {"Vzz_1e21_V_per_m2": -3.85, "asymmetry": 0.74, "isotope": "33S", "quadrupole_coupling_size_MHz": 6.46, "highest_NQR_line_MHz": 3.51}}}, "ground_state": {"method": "r²SCAN", "program": "dft", "energy_above_hull_meV_per_atom": 28, "magnetic_order": "none"}, "notes_on_the_results": {"notes": ["By Löwdin's projections, Cu's d orbitals hold 9.78 electrons, and dxy + dx²−y² − (dxz + dyz)/2 − dz² is −0.03, with z along the axis of Vzz. These counts move charge from anions to cations, so they compare only between sites with like neighbours, and to about 0.03 electron. A positive imbalance makes Vzz more positive, but uneven p orbitals, which aren't counted, often outweigh it.", "Where the asymmetry is near 1, Vzz's sign and axis say little.", "The remaining notes are on the crystal's structure and ground state.", "The crystal lies 28 meV per atom above another structure of this formula, a measured one (COD 1527295) in space group P3m1."]}, "run_times": {"this_property": ["r²SCAN single point with electric field gradients (8 atoms, 240 k-points): 26 s on 4 vCPUs (Intel Xeon).", "r²SCAN single point (8 atoms, 240 k-points): 28 s on 4 vCPUs (Intel Xeon).", "Together these used 3.6 vCPU-minutes."]}}